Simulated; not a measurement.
{"formula": "SrAl2O(BO3)2", "space_group": "R-3c", "property": "Seebeck coefficient against doping and temperature", "of": {"carriers": "holes"}, "method": {"name": "Boltzmann equation at a constant relaxation time, on HSE06's bands with spin–orbit coupling, as our own script fitted them to its levels and r²SCAN's", "program": "The DFT code and BoltzTraP2 26.3.1", "known_error": "In our only tests with gaps over 1 eV in r²SCAN, on three oxides and TiCoSb, whose gaps reach 2.2 eV, it fell short of all 14 measured coefficients, typically by a third. Our checks add no k-points between the lines that a note describes, so a value can occasionally be off by several times what they show, above all where many bands cross near an edge, as in a supercell."}, "notes": ["Each mass is that of one parabolic band with as many holes and the same conductivity or Seebeck coefficient.", "The values without an axis are for grains of all orientations side by side.", "While one sign of carrier conducts, the coefficient depends on how the relaxation time changes with energy, and not on its length. The second set of values has scattering in proportion to the density of states, which in doped crystals missed measurements by more, nearly always falling short, and sometimes had the wrong sign.", "The highest power factor is sought among the dopings of 10¹⁷ to 10²¹ per cm³ that give the coefficient the carriers' own sign, and leave the Fermi level within 0.5 eV of the gap.", "Doping only moves the Fermi level in the static crystal's bands, which is crude at 10²¹ per cm³. Phonon drag and polarons are left out, and whether the crystal can be so doped or so heated isn't calculated.", "The remaining notes are on the crystal's structure and ground state.", "The gap in r²SCAN is typically 20 to 30% too narrow, by our tests."], "caution": "Some of these results are doubtful; see the notes after them.", "values": {"net_doping_per_cm3": [1e+18, 1e+19, 1e+20, 1e+21], "seebeck_coefficient_microvolt_per_K": {"300 K": [795, 597, 399, 204], "600 K": [841, 643, 444, 244], "900 K": [856, 658, 459, 259]}, "seebeck_coefficient_with_scattering_by_density_of_states_microvolt_per_K": {"300 K": [740, 542, 345, 165], "600 K": [834, 636, 438, 243], "900 K": [860, 661, 463, 264]}, "seebeck_coefficient_by_axis_microvolt_per_K": {"a": {"300 K": [821, 623, 425, 228], "600 K": [860, 661, 463, 263], "900 K": [871, 672, 474, 273]}, "c": {"300 K": [null, null, null, null], "600 K": [null, null, null, null], "900 K": [null, null, null, null]}}, "conductivity_over_relaxation_time_1e18_per_ohm_m_s": {"300 K": [0.0026, 0.026, 0.26, null], "600 K": [null, null, null, null], "900 K": [null, null, null, null]}, "conductivity_over_relaxation_time_by_axis_1e18_per_ohm_m_s": {"a": {"300 K": [0.0017, 0.017, 0.17, 1.6], "600 K": [0.0013, 0.013, 0.13, 1.2], "900 K": [0.001, 0.01, 0.1, 0.97]}, "c": {"300 K": [null, null, null, null], "600 K": [null, null, null, null], "900 K": [null, null, null, null]}}, "fermi_level_below_the_valence_band_top_eV": {"300 K": [-0.18, -0.12, -0.06, 0.0], "600 K": [-0.42, -0.3, -0.18, -0.06], "900 K": [-0.67, -0.49, -0.31, -0.13]}, "conductivity_mass_in_electron_masses": {"300 K": [11, 11, 11, null], "600 K": [null, null, null, null], "900 K": [null, null, null, null]}, "seebeck_mass_in_electron_masses": {"300 K": [10, 10, 10, 9.9], "600 K": [7.4, 7.4, 7.3, 7.0], "900 K": [5.5, 5.5, 5.5, 5.2]}, "highest_power_factor_over_relaxation_time_1e10_W_per_m_K2_s": {"300 K": null, "600 K": null, "900 K": null}, "doping_at_that_power_factor_per_cm3": {"300 K": null, "600 K": null, "900 K": null}, "seebeck_coefficient_at_that_power_factor_microvolt_per_K": {"300 K": null, "600 K": null, "900 K": null}, "gap_of_these_bands_eV": 6.41}, "structure": {"cell": {"a": 4.915, "c": 47.997}, "sites": [["Sr", "6b", 0, 0, 0], ["Al", "12c", 0, 0, 0.215], ["B", "12c", 0, 0, 0.1327], ["O", "6a", 0, 0, 0.25], ["O", "36f", 0.0293, 0.4229, 0.0327]], "relaxed_in": "r²SCAN", "starting_structure": "a measured one from the Crystallography Open Database"}, "ground_state": {"method": "r²SCAN", "program": "dft", "energy_above_hull_meV_per_atom": 22, "magnetic_order": "none"}, "notes_on_the_results": {"notes": ["The holes are so heavy that they may hop rather than move in bands, which the calculation assumes.", "The bands are r²SCAN's, corrected by a fit to HSE06's own levels at 34 k-points. Near the edges the fit misses a point that is left out of it by about 1 meV, on average.", "The bands have a gap of 6.41 eV, against a gap of 5.30 eV in r²SCAN with spin–orbit coupling.", "The sums count the calculated bands' states within 1.2 eV of the band edges, with BoltzTraP2's limit on the Fermi function's argument (fd._FD_XMAX) set to 60. For the second set, our script finds the mean squared velocity at each energy in bins of 0.005 meV, on up to eight randomly shifted k-meshes.", "BoltzTraP2 interpolated the bands from 287 k-points that symmetry leaves distinct, and misses further points near the edges by about 1 meV. The crystal's lattice planes lie up to 16.0 Å apart, so each k-point near a band edge was put on a line of 16 across the zone, at right angles to those planes. As a check, the sums were repeated with lines of half as many, and with a Fourier series that is smoother from one line to the next, each time with other random shifts. That changes the given tables of Seebeck coefficients and conductivities by 5% or less, with a coefficient's size taken as at least 86 μV/K and at most 500. Any that it changes by over 5%, or doesn't give, is null, as is an axis's coefficient wherever its conductivity is. So is any mass or power factor that rests on one, or itself changes by over 10%, or whose best doping isn't settled."]}, "run_times": {"this_property": ["r²SCAN+SOC single point with band energies, 7 runs (24 atoms, 49 k-points): from 11 s (bands at 3 k-points) to 2.9 min (bands at 111 k-points) on 16 vCPUs, summing to 6.3 min.", "Gaussian-process model of a hybrid's correction to the bands, 3 runs: 1 to 2 s each on 4 vCPUs (Intel Xeon), summing to 4 s.", "HSE06+SOC single point with band energies, 2 runs (24 atoms, 16 k-points, light settings): 3.6 min (bands at 12 k-points) and 3.9 min (bands at 18 k-points) on 16 vCPUs (AMD EPYC).", "BoltzTraP2, band interpolation and Boltzmann transport, 3 runs (24 atoms, 14 bands): from 25 s to 41 s (both of those: 287 irreducible k-points) on 4 vCPUs (AMD EPYC), summing to 1.7 min.", "Together these used 3.8 vCPU-hours."]}}